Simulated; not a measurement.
{"formula": "Rb2Pd3Se4", "space_group": "Fmmm", "property": "spin–orbit splittings at the band edges", "method": {"name": "r²SCAN with spin–orbit coupling", "program": "dft", "known_error": "In our tests on 11 semiconductors with no atom heavier than tellurium, r²SCAN's split-off energies were typically 5% under the measured ones (in Carrier and Wei, arXiv:cond-mat/0403409), while its gaps are usually too narrow, and its spin splittings have had only one test against measurement (Sakano et al., arXiv:1205.3005)."}, "notes": ["The bands, and so the gap, were made self-consistent with spin–orbit coupling, with no atom moved.", "The crystal has an inversion, which with time reversal keeps every level twofold, so no band's spins are split.", "Coordinates of k are in the reciprocal axes of the conventional cell."], "caution": "The crystal's structure or ground state is in some doubt; see the notes after the results.", "values": {"r²SCAN_gap_without_the_coupling_eV": 0.96, "r²SCAN_gap_with_the_coupling_eV": 0.96, "valence_top_at": "zone-boundary point k = (0, 1, 1)", "conduction_bottom_at": "near k = (0.44, 0, 1)", "valence_spin_splitting_meV": 0, "valence_spin_splitting_coefficient_α_eV_Å": 0, "conduction_spin_splitting_meV": 0, "conduction_spin_splitting_coefficient_α_eV_Å": 0}, "structure": {"cell": {"a": 6.386, "b": 10.987, "c": 13.496}, "sites": [["Rb", "8i", 0, 0, 0.3498], ["Pd", "4a", 0, 0, 0], ["Pd", "8e", 0.25, 0.25, 0], ["Se", "16m", 0, 0.167, 0.122]], "relaxed_in": "r²SCAN+rVV10", "starting_structure": "a calculated one from the Alexandria database"}, "ground_state": {"method": "r²SCAN+rVV10", "program": "dft", "energy_above_hull_meV_per_atom": 0, "magnetic_order": "none"}, "notes_on_the_results": {"notes": ["Without the coupling, neither edge is a threefold level that lies clear of the other bands, so no split-off energy is given.", "The remaining notes are on the crystal's structure and ground state.", "At its size, the gap in r²SCAN+rVV10 is typically 20 to 40% too narrow, by our tests, and can be under half the real one."]}, "run_times": {"this_property": ["r²SCAN single point, 2 runs (9 atoms): 12 s (45 k-points) and 24 s (192 k-points) on 4 vCPUs (Intel Xeon).", "r²SCAN single point with band energies (9 atoms, 5×5×5 k-mesh, bands at 121 k-points): 9 s on 16 vCPUs (Intel Xeon).", "r²SCAN single point with band energies, 2 runs (9 atoms, 5×5×5 k-mesh): 24 s (bands at 47 k-points) and 40 s (bands at 64 k-points) on 4 vCPUs (Intel Xeon).", "r²SCAN+SOC single point with band energies (9 atoms, 63 k-points, with a search for the band edges over many further k-points): 21 s on 16 vCPUs (Intel Xeon).", "Together these used 15 vCPU-minutes."]}}